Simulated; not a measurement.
{"material": "TiRu on SiGe(001)", "family": "metallic compounds on silicon and germanium", "design": {"semiconductor": "SiGe", "face": "(001)", "contact": "TiRu"}, "name": "TiRu on SiGe(001)", "semiconductor": "SiGe", "semiconductor_face": "(001)", "contact": "TiRu", "contact_structure": "relaxed from COD 1537946", "contact_space_group": "Pm-3m", "spin": "none, so any magnetic order is left out", "terminating_element": null, "segregated_element": null, "method": "Periodic cells of alternating semiconductor and contact, each with two interfaces and its own orientation of the contact, which takes the strain. The learned potential PET-MAD chose each cell's endings and arrangement. Our DFT code then relaxed all but the semiconductor's middle in r²SCAN (PAW, 480 eV). A barrier joins r²SCAN's Fermi level to the bulk's HSE06 band edges through the electrostatic potential in that middle, with spin–orbit coupling in the valence edge. It and the interface energy are means of the cell's two interfaces. The interface energy is against the bulk semiconductor and the strained contact, whose strain energy is the learned potential's, at the chemical potentials given, which are in the middle of any range that is left free, and against the pure element for any added atoms. That with no reservoir has each cell at the potentials that favour it least, of those that the two crystals allow. A relaxation has settled once its forces are under 0.12 eV/Å and the next step promises under 0.03 eV, or once they are under 0.35 eV/Å and two steps have gained under 0.03 eV.", "check_against_measurements": {"summary": "This method failed its comparison with measurements on such contacts. Against published barriers of 12 compound contacts on Si and Ge, half of them sputtered nitrides and most with one reading, it was 0.30 eV off (root mean square). The difference between two contacts was 0.36 eV off, which is worse than the 0.26 eV of predicting none, and had the right sign in only 7 of 18 pairs that differ by 0.2 eV or more. Three of the nitrides, including the worst miss, had an amorphous layer at the interface, which the calculation lacks, but it fails without them too. SiGe and interface energies are unchecked. So these values are this method's, and aren't known to be a real contact's.", "properties": {}}, "notes": ["every interface is clean and at 0 K; the search lets the outer 3 to 4 Å of each crystal mix, which for a reactive metal can take up most or all of the contact, as that may be only 11 Å thick", "the search is short and can miss the lowest arrangement, and the barriers have no image lowering or band bending", "the k-mesh is shifted to leave out the zone's centre, so states at a band's very edge aren't sampled; a negative barrier means that the Fermi level lies in the band, and its size is rough", "VASP supplied the band edges' small steps from the k-mesh to the true extrema, and the spin–orbit shift", "SiGe is an ordered crystal, which stands for the alloy with equal parts"], "caution": "Some of these results are doubtful; see the notes after them.", "electron_barrier_eV": 0.48, "hole_barrier_eV": 0.55, "hse06_band_gap_eV": 1.03, "interface_energy_J_per_m2": 1.05, "interface_energy_with_no_reservoir_J_per_m2": 1.45, "values_are": "means over the cells", "cells_without_a_result": 0, "barrier_standard_error_eV": 0.1, "barrier_standard_error_is": "from these cells' scatter", "chemical_potentials_against_the_elements_eV": {"Si": 0.01, "Ge": 0.01, "Ti": -0.85, "Ru": -0.85}, "cells": [{"contact_face": "(100)", "contact_strains_percent": [1.1, 1.1], "area_angstrom2": 76.9, "formula": "Ge40Ru40Si45Ti34", "electron_barrier_eV": 0.58, "hole_barrier_eV": 0.45, "interface_energy_J_per_m2": 1.18, "depth_of_the_deepest_atom_whose_bonding_differs_from_the_bulks_angstrom": 4.5, "k_mesh": [4, 4, 1], "largest_force_eV_per_angstrom": 0.053, "relaxation_settled": true, "thickest_mixed_layer_angstrom": 1.7, "contact_atoms": 74, "contact_atoms_over_3.6_angstrom_from_the_semiconductors": 42, "structure_from_the_learned_potential": {"lattice_angstrom": [[3.921, 7.841, 0.0], [-7.841, 3.921, 0.0], [-3.097, -1.417, 36.706]], "species": ["Ru", "Ru", "Ru", "Ru", "Ru", "Ru", "Ru", "Ru", "Ti", "Ti", "Ti", "Ti", "Ti", "Ti", "Ti", "Ti", "Ru", "Ru", "Ru", "Ru", "Ru", "Ru", "Ru", "Si", "Si", "Si", "Si", "Si", "Ti", "Ge", "Ge", "Ge", "Ge", "Ge", "Si", "Si", "Si", "Si", "Si", "Ge", "Ge", "Ge", "Ge", "Ge", "Si", "Si", "Si", "Si", "Si", "Ge", "Ge", "Ge", "Ge", "Ge", "Si", "Si", "Si", "Si", "Si", "Ge", "Ge", "Ge", "Ge", "Ge", "Si", "Si", "Si", "Si", "Si", "Ge", "Ge", "Ge", "Ge", "Ge", "Si", "Si", "Si", "Si", "Si", "Ge", "Ge", "Ge", "Ge", "Ge", "Si", "Si", "Si", "Si", "Si", "Ge", "Ge", "Ge", "Ge", "Ge", "Si", "Si", "Si", "Si", "Si", "Ge", "Ge", "Ge", "Ru", "Ti", "Ge", "Ge", "Si", "Si", "Si", "Si", "Si", "Ru", "Ru", "Ru", "Ru", "Ru", "Ru", "Ru", "Ru", "Ti", "Ti", "Ti", "Ti", "Ti", "Ti", "Ti", "Ti", "Ru", "Ru", "Ru", "Ru", "Ru", "Ru", "Ru", "Ru", "Ti", "Ti", "Ti", "Ti", "Ti", "Ti", "Ti", "Ti", "Ru", "Ru", "Ru", "Ru", "Ru", "Ru", "Ru", "Ru", "Ti", "Ti", "Ti", "Ti", "Ti", "Ti", "Ti", "Ti"], "cartesian_positions_angstrom": [[-5.203, 7.755, -15.917], [-1.3, 5.809, -15.926], [1.666, 6.777, -15.901], [-0.295, 2.848, -15.892], [-2.279, 8.751, -15.88], [-3.251, 1.88, -15.881], [-4.236, 4.832, -15.868], [-7.164, 3.846, -15.835], [0.587, 4.857, -14.496], [-3.18, 6.767, -14.392], [-0.297, 7.769, -14.38], [-5.255, 2.897, -14.374], [-1.251, 0.862, -14.37], [-2.276, 3.832, -14.338], [-4.302, 9.606, -14.205], [-6.104, 5.936, -14.175], [-0.355, 2.827, -12.852], [1.573, 6.834, -12.868], [-1.201, 5.72, -12.836], [-2.237, 8.743, -12.818], [-4.084, 4.823, -12.819], [-7.202, 3.738, -12.772], [-3.264, 1.902, -12.762], [1.632, 4.297, -12.343], [-4.087, 7.318, -12.05], [-0.377, 7.726, -11.672], [-5.173, 3.058, -11.688], [-1.258, 0.847, -11.668], [-2.164, 3.824, -11.167], [-3.706, 9.879, -10.845], [-0.071, 5.534, -10.436], [0.184, 2.704, -10.418], [-3.986, 5.701, -10.34], [0.077, 9.511, -10.102], [2.08, 5.847, -9.286], [-1.759, 1.986, -9.0], [-2.036, 9.858, -9.033], [-1.999, 5.825, -8.966], [-5.888, 5.913, -8.962], [2.009, 7.766, -7.735], [2.023, 3.997, -7.665], [-1.99, 7.864, -7.65], [-5.934, 3.93, -7.605], [-1.975, 3.906, -7.532], [0.024, 7.837, -6.301], [-3.962, 3.92, -6.218], [-3.912, 7.849, -6.231], [-0.036, -0.014, -6.233], [0.049, 3.936, -6.248], [-3.921, 1.96, -4.852], [-3.921, 5.881, -4.852], [-3.921, 9.802, -4.852], [0.0, 1.96, -4.852], [0.0, 5.881, -4.852], [1.96, 5.881, -3.465], [-1.96, 1.96, -3.465], [-1.96, 5.881, -3.465], [-1.96, 9.802, -3.465], [-5.881, 5.881, -3.465], [1.96, 7.841, -2.079], [-1.96, 3.921, -2.079], [-1.96, 7.841, -2.079], [-5.881, 3.921, -2.079], [1.96, 3.921, -2.079], [-3.921, 7.841, -0.693], [0.0, 0.0, -0.693], [0.0, 3.921, -0.693], [0.0, 7.841, -0.693], [-3.921, 3.921, -0.693], [-3.921, 9.802, 0.693], [0.0, 1.96, 0.693], [0.0, 5.881, 0.693], [-3.921, 1.96, 0.693], [-3.921, 5.881, 0.693], [-1.96, 5.881, 2.079], [-1.96, 9.802, 2.079], [-5.881, 5.881, 2.079], [1.96, 5.881, 2.079], [-1.96, 1.96, 2.079], [-1.96, 7.841, 3.465], [-5.881, 3.921, 3.465], [1.96, 3.921, 3.465], [1.96, 7.841, 3.465], [-1.96, 3.921, 3.465], [0.0, 3.921, 4.852], [0.0, 7.841, 4.852], [-3.921, 3.921, 4.852], [-3.921, 7.841, 4.852], [0.0, 0.0, 4.852], [-0.071, 5.895, 6.194], [-3.872, 1.935, 6.265], [-3.99, 5.871, 6.261], [-3.943, 9.845, 6.246], [0.021, 1.921, 6.262], [1.841, 6.661, 7.378], [-1.937, 10.166, 7.561], [-1.88, 1.269, 7.597], [-5.917, 6.045, 7.71], [-2.534, 5.869, 8.156], [2.195, 4.412, 8.612], [-1.492, 3.685, 8.452], [-1.965, 8.069, 8.722], [-0.04, 5.828, 8.789], [-1.428, 10.302, 10.06], [-6.243, 5.224, 10.048], [-1.482, 0.64, 10.096], [-4.263, 9.33, 10.353], [-3.466, 6.214, 10.351], [-0.316, 7.525, 10.406], [0.448, 4.255, 10.451], [-2.588, 3.364, 10.506], [-2.422, 8.26, 11.51], [1.477, 6.329, 11.538], [-3.413, 11.237, 11.556], [-1.421, 5.392, 11.583], [-5.351, 7.326, 11.528], [-0.454, 2.422, 11.642], [-4.398, 4.395, 11.666], [0.525, 9.3, 11.705], [-6.365, 5.38, 13.132], [-4.392, 9.285, 13.137], [2.479, 8.285, 13.157], [-1.466, 10.271, 13.188], [-3.408, 6.346, 13.176], [0.53, 4.388, 13.192], [-0.464, 7.314, 13.196], [-2.4, 3.417, 13.227], [-2.426, 8.305, 14.646], [-3.41, 11.249, 14.654], [1.503, 6.348, 14.658], [-5.363, 7.325, 14.649], [-0.46, 2.418, 14.674], [-1.443, 5.369, 14.674], [-4.39, 4.389, 14.68], [0.519, 9.283, 14.695], [-6.346, 5.363, 16.219], [-1.443, 10.268, 16.236], [-2.43, 3.402, 16.235], [2.476, 8.31, 16.242], [-4.385, 9.289, 16.22], [-3.407, 6.344, 16.228], [-0.461, 7.33, 16.238], [0.514, 4.382, 16.243], [-5.364, 7.328, 17.742], [-4.387, 4.386, 17.738], [-1.442, 5.367, 17.744], [-0.461, 2.424, 17.738], [-3.406, 11.245, 17.75], [-2.425, 8.306, 17.742], [0.516, 9.282, 17.753], [1.498, 6.345, 17.76], [-6.352, 5.368, 19.271], [-1.448, 10.262, 19.284], [-2.421, 3.4, 19.244], [2.476, 8.304, 19.337], [-4.388, 9.292, 19.286], [-3.406, 6.352, 19.273], [-0.458, 7.326, 19.285], [0.52, 4.387, 19.321]]}, "structure_relaxed_in_r2scan": {"lattice_angstrom": [[3.921, 7.841, 0.0], [-7.841, 3.921, 0.0], [-3.024, -1.391, 36.648]], "species": ["Ru", "Ru", "Ru", "Ru", "Ru", "Ru", "Ru", "Ru", "Ti", "Ti", "Ti", "Ti", "Ti", "Ti", "Ti", "Ti", "Ru", "Ru", "Ru", "Ru", "Ru", "Ru", "Ru", "Si", "Si", "Si", "Si", "Si", "Ti", "Ge", "Ge", "Ge", "Ge", "Ge", "Si", "Si", "Si", "Si", "Si", "Ge", "Ge", "Ge", "Ge", "Ge", "Si", "Si", "Si", "Si", "Si", "Ge", "Ge", "Ge", "Ge", "Ge", "Si", "Si", "Si", "Si", "Si", "Ge", "Ge", "Ge", "Ge", "Ge", "Si", "Si", "Si", "Si", "Si", "Ge", "Ge", "Ge", "Ge", "Ge", "Si", "Si", "Si", "Si", "Si", "Ge", "Ge", "Ge", "Ge", "Ge", "Si", "Si", "Si", "Si", "Si", "Ge", "Ge", "Ge", "Ge", "Ge", "Si", "Si", "Si", "Si", "Si", "Ge", "Ge", "Ge", "Ru", "Ti", "Ge", "Ge", "Si", "Si", "Si", "Si", "Si", "Ru", "Ru", "Ru", "Ru", "Ru", "Ru", "Ru", "Ru", "Ti", "Ti", "Ti", "Ti", "Ti", "Ti", "Ti", "Ti", "Ru", "Ru", "Ru", "Ru", "Ru", "Ru", "Ru", "Ru", "Ti", "Ti", "Ti", "Ti", "Ti", "Ti", "Ti", "Ti", "Ru", "Ru", "Ru", "Ru", "Ru", "Ru", "Ru", "Ru", "Ti", "Ti", "Ti", "Ti", "Ti", "Ti", "Ti", "Ti"], "cartesian_positions_angstrom": [[-5.294, 7.774, -15.901], [-1.38, 5.834, -15.942], [1.578, 6.8, -15.932], [-0.384, 2.869, -15.908], [-2.355, 8.774, -15.903], [-3.327, 1.904, -15.898], [-4.313, 4.849, -15.885], [-7.245, 3.867, -15.864], [0.506, 4.856, -14.542], [-3.256, 6.792, -14.434], [-0.366, 7.816, -14.425], [-5.303, 2.908, -14.413], [-1.321, 0.9, -14.414], [-2.354, 3.844, -14.368], [-4.371, 9.661, -14.297], [-6.193, 5.915, -14.237], [-0.437, 2.853, -12.863], [1.445, 6.799, -12.922], [-1.303, 5.757, -12.889], [-2.3, 8.767, -12.83], [-4.128, 4.872, -12.843], [-7.246, 3.699, -12.826], [-3.337, 1.894, -12.773], [1.467, 4.344, -12.265], [-4.196, 7.391, -12.084], [-0.456, 7.772, -11.683], [-5.215, 3.095, -11.743], [-1.346, 0.743, -11.776], [-2.022, 4.111, -11.202], [-3.651, 9.896, -10.806], [0.166, 5.686, -10.558], [-0.066, 2.231, -10.399], [-4.021, 5.758, -10.398], [0.09, 9.599, -10.168], [2.15, 5.895, -9.198], [-1.882, 2.055, -8.858], [-2.009, 9.827, -9.029], [-1.95, 5.818, -9.026], [-5.938, 5.859, -9.014], [2.022, 7.806, -7.663], [2.006, 3.962, -7.696], [-1.959, 7.835, -7.668], [-5.908, 3.914, -7.61], [-1.977, 3.981, -7.493], [0.022, 7.826, -6.278], [-3.963, 3.935, -6.202], [-3.912, 7.826, -6.254], [0.002, -0.01, -6.217], [0.054, 3.943, -6.239], [-3.921, 1.96, -4.852], [-3.921, 5.881, -4.852], [-3.921, 9.802, -4.852], [0.0, 1.96, -4.852], [0.0, 5.881, -4.852], [1.96, 5.881, -3.465], [-1.96, 1.96, -3.465], [-1.96, 5.881, -3.465], [-1.96, 9.802, -3.465], [-5.881, 5.881, -3.465], [1.96, 7.841, -2.079], [-1.96, 3.921, -2.079], [-1.96, 7.841, -2.079], [-5.881, 3.921, -2.079], [1.96, 3.921, -2.079], [-3.921, 7.841, -0.693], [0.0, 0.0, -0.693], [0.0, 3.921, -0.693], [0.0, 7.841, -0.693], [-3.921, 3.921, -0.693], [-3.921, 9.802, 0.693], [0.0, 1.96, 0.693], [0.0, 5.881, 0.693], [-3.921, 1.96, 0.693], [-3.921, 5.881, 0.693], [-1.96, 5.881, 2.079], [-1.96, 9.802, 2.079], [-5.881, 5.881, 2.079], [1.96, 5.881, 2.079], [-1.96, 1.96, 2.079], [-1.96, 7.841, 3.465], [-5.881, 3.921, 3.465], [1.96, 3.921, 3.465], [1.96, 7.841, 3.465], [-1.96, 3.921, 3.465], [0.0, 3.921, 4.852], [0.0, 7.841, 4.852], [-3.921, 3.921, 4.852], [-3.921, 7.841, 4.852], [0.0, 0.0, 4.852], [-0.173, 5.89, 6.179], [-3.866, 1.941, 6.258], [-3.951, 5.85, 6.312], [-3.964, 9.842, 6.238], [0.008, 1.914, 6.242], [1.788, 6.681, 7.291], [-1.949, 10.196, 7.537], [-1.893, 1.225, 7.582], [-5.936, 6.1, 7.71], [-2.468, 5.842, 8.23], [2.254, 4.462, 8.628], [-1.148, 3.469, 8.731], [-2.035, 8.115, 8.707], [-0.055, 5.875, 8.744], [-1.453, 10.378, 10.037], [-6.258, 5.271, 10.04], [-1.533, 0.614, 10.094], [-4.246, 9.411, 10.326], [-3.47, 6.258, 10.336], [-0.343, 7.571, 10.365], [0.522, 4.407, 10.481], [-2.715, 3.43, 10.444], [-2.431, 8.305, 11.469], [1.501, 6.421, 11.495], [-3.408, 11.308, 11.518], [-1.425, 5.448, 11.502], [-5.37, 7.38, 11.432], [-0.507, 2.509, 11.432], [-4.437, 4.459, 11.646], [0.494, 9.359, 11.657], [-6.391, 5.45, 13.127], [-4.398, 9.334, 13.138], [2.475, 8.351, 13.154], [-1.477, 10.321, 13.223], [-3.418, 6.399, 13.181], [0.509, 4.45, 13.206], [-0.476, 7.355, 13.186], [-2.415, 3.477, 13.2], [-2.438, 8.357, 14.625], [-3.427, 11.301, 14.632], [1.491, 6.396, 14.634], [-5.377, 7.381, 14.624], [-0.472, 2.475, 14.63], [-1.453, 5.42, 14.644], [-4.406, 4.442, 14.648], [0.505, 9.334, 14.657], [-6.355, 5.413, 16.176], [-1.458, 10.315, 16.199], [-2.44, 3.45, 16.186], [2.465, 8.355, 16.193], [-4.395, 9.337, 16.186], [-3.418, 6.395, 16.189], [-0.468, 7.378, 16.198], [0.509, 4.432, 16.196], [-5.376, 7.375, 17.694], [-4.399, 4.432, 17.69], [-1.45, 5.414, 17.69], [-0.471, 2.468, 17.69], [-3.419, 11.293, 17.7], [-2.436, 8.354, 17.696], [0.507, 9.327, 17.702], [1.49, 6.393, 17.706], [-6.359, 5.413, 19.191], [-1.459, 10.307, 19.215], [-2.435, 3.446, 19.166], [2.472, 8.348, 19.251], [-4.403, 9.339, 19.219], [-3.414, 6.401, 19.195], [-0.464, 7.368, 19.218], [0.508, 4.431, 19.239]]}}, {"contact_face": "(110)", "contact_strains_percent": [1.1, -4.7], "area_angstrom2": 76.9, "formula": "Ge40Ru37Si46Ti40", "electron_barrier_eV": 0.39, "hole_barrier_eV": 0.65, "interface_energy_J_per_m2": 0.91, "rough_electron_barriers_at_the_semiconductors_upper_and_lower_faces_from_the_field_in_its_middle_eV": [0.48, 0.29], "depth_of_the_deepest_atom_whose_bonding_differs_from_the_bulks_angstrom": 4.2, "k_mesh": [4, 4, 1], "largest_force_eV_per_angstrom": 0.093, "relaxation_settled": true, "thickest_mixed_layer_angstrom": 2.3, "contact_atoms": 77, "contact_atoms_over_3.6_angstrom_from_the_semiconductors": 38, "structure_from_the_learned_potential": {"lattice_angstrom": [[3.921, 7.841, 0.0], [-7.841, 3.921, 0.0], [0.407, 2.116, 37.103]], "species": ["Ti", "Ti", "Ti", "Ti", "Ti", "Ti", "Ru", "Ru", "Ru", "Ru", "Ru", "Ru", "Si", "Si", "Si", "Si", "Si", "Ru", "Ru", "Si", "Ru", "Ti", "Ti", "Ti", "Ti", "Ge", "Ge", "Ge", "Ge", "Ge", "Si", "Si", "Si", "Si", "Si", "Ge", "Ge", "Ge", "Ge", "Ge", "Si", "Si", "Si", "Si", "Si", "Ge", "Ge", "Ge", "Ge", "Ge", "Si", "Si", "Si", "Si", "Si", "Ge", "Ge", "Ge", "Ge", "Ge", "Si", "Si", "Si", "Si", "Si", "Ge", "Ge", "Ge", "Ge", "Ge", "Si", "Si", "Si", "Si", "Si", "Ge", "Ge", "Ge", "Ge", "Ge", "Si", "Si", "Si", "Si", "Si", "Ge", "Ge", "Ge", "Ge", "Ge", "Si", "Si", "Si", "Si", "Si", "Ge", "Ge", "Ge", "Ge", "Si", "Ti", "Ge", "Si", "Ti", "Ti", "Ti", "Ru", "Ti", "Ru", "Ti", "Ru", "Si", "Ru", "Si", "Si", "Ru", "Ru", "Ru", "Ru", "Ru", "Ru", "Ti", "Ti", "Ti", "Ti", "Ti", "Ti", "Ti", "Ti", "Ti", "Ti", "Ti", "Ti", "Ru", "Ru", "Ru", "Ru", "Ru", "Ru", "Ti", "Ti", "Ti", "Ti", "Ti", "Ti", "Ru", "Ru", "Ru", "Ru", "Ru", "Ru", "Ti", "Ti", "Ti", "Ti", "Ti", "Ti", "Ru", "Ru", "Ru", "Ru", "Ru", "Ru"], "cartesian_positions_angstrom": [[-5.038, 3.984, -14.72], [0.16, 1.376, -14.738], [2.185, 5.279, -14.658], [-0.487, 6.616, -14.627], [-2.452, 2.693, -14.645], [-3.073, 7.912, -14.522], [-5.407, 6.544, -14.747], [1.799, 7.924, -14.723], [-0.11, 3.968, -14.685], [-2.761, 5.296, -14.634], [-0.821, 9.256, -14.583], [-3.419, 10.542, -14.625], [-4.127, 6.067, -12.763], [-1.391, 4.506, -12.75], [0.514, 8.626, -12.71], [3.05, 7.323, -12.725], [-6.313, 4.708, -12.6], [0.878, 6.056, -12.617], [-1.101, 1.925, -12.606], [-4.34, 8.562, -12.3], [-3.779, 3.516, -12.445], [1.204, 3.388, -12.408], [-2.094, 9.949, -12.326], [-1.743, 6.995, -11.97], [1.718, 7.811, -10.561], [-3.836, 5.299, -10.495], [-0.066, 9.779, -10.461], [-3.916, 10.261, -10.402], [0.145, 5.264, -10.378], [-0.111, 2.386, -10.31], [-1.885, 5.856, -9.182], [-5.849, 5.832, -9.155], [-1.989, 9.838, -9.041], [2.046, 5.818, -8.937], [-2.03, 2.029, -8.936], [-1.972, 7.816, -7.723], [-5.894, 3.95, -7.648], [-5.793, 7.736, -7.632], [-1.999, 4.001, -7.595], [1.948, 7.843, -7.571], [-0.047, 7.841, -6.256], [-3.954, 3.939, -6.229], [-3.871, 7.824, -6.238], [0.016, 0.007, -6.238], [0.025, 3.917, -6.271], [-3.921, 1.96, -4.852], [-3.921, 5.881, -4.852], [-3.921, 9.802, -4.852], [0.0, 1.96, -4.852], [0.0, 5.881, -4.852], [1.96, 5.881, -3.465], [-1.96, 1.96, -3.465], [-1.96, 5.881, -3.465], [-1.96, 9.802, -3.465], [-5.881, 5.881, -3.465], [1.96, 7.841, -2.079], [-1.96, 3.921, -2.079], [-1.96, 7.841, -2.079], [-5.881, 3.921, -2.079], [1.96, 3.921, -2.079], [-3.921, 7.841, -0.693], [0.0, 0.0, -0.693], [0.0, 3.921, -0.693], [0.0, 7.841, -0.693], [-3.921, 3.921, -0.693], [-3.921, 9.802, 0.693], [0.0, 1.96, 0.693], [0.0, 5.881, 0.693], [-3.921, 1.96, 0.693], [-3.921, 5.881, 0.693], [-1.96, 5.881, 2.079], [-1.96, 9.802, 2.079], [-5.881, 5.881, 2.079], [1.96, 5.881, 2.079], [-1.96, 1.96, 2.079], [-1.96, 7.841, 3.465], [-5.881, 3.921, 3.465], [1.96, 3.921, 3.465], [1.96, 7.841, 3.465], [-1.96, 3.921, 3.465], [0.0, 3.921, 4.852], [0.0, 7.841, 4.852], [-3.921, 3.921, 4.852], [-3.921, 7.841, 4.852], [0.0, 0.0, 4.852], [0.05, 5.84, 6.295], [-3.914, 1.957, 6.155], [-3.91, 5.866, 6.26], [-3.934, 9.847, 6.303], [-0.043, 1.964, 6.204], [-2.026, 1.835, 7.589], [-1.939, 5.857, 7.711], [-1.879, 9.708, 7.573], [-5.951, 6.238, 7.615], [1.981, 5.949, 7.801], [-2.122, 3.754, 8.988], [-6.784, 4.798, 9.364], [1.239, 7.898, 9.116], [-1.542, 7.88, 9.102], [-5.172, 8.029, 9.149], [-4.082, 5.609, 9.285], [0.311, 3.522, 9.502], [-4.946, 3.059, 9.398], [1.513, 5.507, 11.224], [-0.482, 1.481, 11.387], [-3.578, 8.004, 11.22], [-5.94, 6.742, 11.414], [-3.065, 2.9, 11.347], [-1.381, 9.324, 11.43], [-5.634, 4.157, 11.573], [-0.835, 4.251, 11.591], [-4.024, 10.552, 11.515], [1.288, 8.027, 11.57], [-0.893, 6.805, 11.686], [-3.2, 5.498, 11.622], [-4.956, 8.738, 13.533], [-2.363, 7.387, 13.592], [-6.948, 4.816, 13.666], [-1.724, 2.191, 13.647], [-4.334, 3.482, 13.668], [0.277, 6.104, 13.672], [0.564, 3.517, 13.597], [-0.07, 8.723, 13.645], [-2.679, 9.99, 13.66], [2.549, 7.416, 13.68], [-4.657, 6.143, 13.675], [-2.04, 4.769, 13.763], [-3.666, 8.069, 15.848], [-5.631, 4.144, 15.87], [1.566, 5.448, 15.843], [-0.403, 1.544, 15.854], [-1.046, 6.764, 15.87], [-3.019, 2.821, 15.881], [-1.381, 9.362, 15.856], [-3.346, 5.455, 15.862], [-3.989, 10.674, 15.841], [-5.952, 6.771, 15.84], [1.238, 8.066, 15.856], [-0.724, 4.141, 15.866], [-4.648, 6.106, 18.043], [-2.685, 10.024, 18.045], [0.58, 3.492, 18.032], [2.541, 7.413, 18.03], [-2.034, 4.8, 18.048], [-0.074, 8.717, 18.058], [-2.357, 7.415, 18.047], [-4.324, 3.487, 18.049], [-4.966, 8.719, 18.033], [-6.934, 4.793, 18.033], [0.257, 6.108, 18.037], [-1.709, 2.181, 18.045], [-5.638, 4.127, 20.238], [-3.647, 8.078, 20.22], [-0.409, 1.52, 20.2], [1.565, 5.459, 20.187], [-3.026, 2.842, 20.232], [-1.05, 6.766, 20.234], [-3.34, 5.45, 20.235], [-1.379, 9.38, 20.27], [-5.958, 6.743, 20.206], [-3.985, 10.677, 20.252], [-0.727, 4.149, 20.217], [1.236, 8.063, 20.243]]}, "structure_relaxed_in_r2scan": {"lattice_angstrom": [[3.921, 7.841, 0.0], [-7.841, 3.921, 0.0], [0.455, 2.12, 37.038]], "species": ["Ti", "Ti", "Ti", "Ti", "Ti", "Ti", "Ru", "Ru", "Ru", "Ru", "Ru", "Ru", "Si", "Si", "Si", "Si", "Si", "Ru", "Ru", "Si", "Ru", "Ti", "Ti", "Ti", "Ti", "Ge", "Ge", "Ge", "Ge", "Ge", "Si", "Si", "Si", "Si", "Si", "Ge", "Ge", "Ge", "Ge", "Ge", "Si", "Si", "Si", "Si", "Si", "Ge", "Ge", "Ge", "Ge", "Ge", "Si", "Si", "Si", "Si", "Si", "Ge", "Ge", "Ge", "Ge", "Ge", "Si", "Si", "Si", "Si", "Si", "Ge", "Ge", "Ge", "Ge", "Ge", "Si", "Si", "Si", "Si", "Si", "Ge", "Ge", "Ge", "Ge", "Ge", "Si", "Si", "Si", "Si", "Si", "Ge", "Ge", "Ge", "Ge", "Ge", "Si", "Si", "Si", "Si", "Si", "Ge", "Ge", "Ge", "Ge", "Si", "Ti", "Ge", "Si", "Ti", "Ti", "Ti", "Ru", "Ti", "Ru", "Ti", "Ru", "Si", "Ru", "Si", "Si", "Ru", "Ru", "Ru", "Ru", "Ru", "Ru", "Ti", "Ti", "Ti", "Ti", "Ti", "Ti", "Ti", "Ti", "Ti", "Ti", "Ti", "Ti", "Ru", "Ru", "Ru", "Ru", "Ru", "Ru", "Ti", "Ti", "Ti", "Ti", "Ti", "Ti", "Ru", "Ru", "Ru", "Ru", "Ru", "Ru", "Ti", "Ti", "Ti", "Ti", "Ti", "Ti", "Ru", "Ru", "Ru", "Ru", "Ru", "Ru"], "cartesian_positions_angstrom": [[-5.098, 3.97, -14.702], [0.122, 1.361, -14.702], [2.121, 5.278, -14.632], [-0.54, 6.607, -14.633], [-2.493, 2.704, -14.645], [-3.123, 7.9, -14.563], [-5.45, 6.561, -14.693], [1.745, 7.934, -14.704], [-0.163, 3.971, -14.682], [-2.802, 5.3, -14.604], [-0.869, 9.234, -14.602], [-3.472, 10.502, -14.578], [-4.167, 6.074, -12.719], [-1.442, 4.504, -12.737], [0.462, 8.676, -12.686], [2.993, 7.321, -12.734], [-6.301, 4.768, -12.513], [0.77, 6.135, -12.585], [-1.1, 1.935, -12.584], [-4.292, 8.544, -12.225], [-3.788, 3.512, -12.421], [1.205, 3.468, -12.36], [-2.122, 9.977, -12.312], [-1.761, 7.037, -11.988], [1.753, 7.855, -10.586], [-3.776, 5.256, -10.489], [-0.055, 9.827, -10.423], [-3.866, 10.491, -10.392], [0.178, 5.27, -10.332], [-0.13, 2.212, -10.293], [-1.846, 5.842, -9.151], [-5.821, 5.81, -9.176], [-1.988, 9.829, -9.019], [2.087, 5.833, -8.947], [-2.052, 2.054, -8.863], [-1.967, 7.807, -7.71], [-5.885, 3.947, -7.635], [-5.789, 7.73, -7.661], [-1.986, 4.026, -7.551], [1.938, 7.842, -7.574], [-0.042, 7.839, -6.249], [-3.953, 3.939, -6.21], [-3.877, 7.819, -6.241], [0.013, 0.008, -6.238], [0.047, 3.917, -6.261], [-3.921, 1.96, -4.852], [-3.921, 5.881, -4.852], [-3.921, 9.802, -4.852], [0.0, 1.96, -4.852], [0.0, 5.881, -4.852], [1.96, 5.881, -3.465], [-1.96, 1.96, -3.465], [-1.96, 5.881, -3.465], [-1.96, 9.802, -3.465], [-5.881, 5.881, -3.465], [1.96, 7.841, -2.079], [-1.96, 3.921, -2.079], [-1.96, 7.841, -2.079], [-5.881, 3.921, -2.079], [1.96, 3.921, -2.079], [-3.921, 7.841, -0.693], [0.0, 0.0, -0.693], [0.0, 3.921, -0.693], [0.0, 7.841, -0.693], [-3.921, 3.921, -0.693], [-3.921, 9.802, 0.693], [0.0, 1.96, 0.693], [0.0, 5.881, 0.693], [-3.921, 1.96, 0.693], [-3.921, 5.881, 0.693], [-1.96, 5.881, 2.079], [-1.96, 9.802, 2.079], [-5.881, 5.881, 2.079], [1.96, 5.881, 2.079], [-1.96, 1.96, 2.079], [-1.96, 7.841, 3.465], [-5.881, 3.921, 3.465], [1.96, 3.921, 3.465], [1.96, 7.841, 3.465], [-1.96, 3.921, 3.465], [0.0, 3.921, 4.852], [0.0, 7.841, 4.852], [-3.921, 3.921, 4.852], [-3.921, 7.841, 4.852], [0.0, 0.0, 4.852], [0.048, 5.833, 6.282], [-3.913, 1.96, 6.155], [-3.92, 5.871, 6.265], [-3.913, 9.85, 6.292], [-0.046, 1.967, 6.209], [-2.027, 1.829, 7.6], [-1.934, 5.833, 7.681], [-1.875, 9.716, 7.596], [-5.954, 6.272, 7.598], [1.989, 5.956, 7.76], [-2.178, 3.754, 9.011], [-6.755, 4.829, 9.343], [1.203, 7.852, 9.072], [-1.471, 7.841, 9.048], [-5.131, 8.064, 9.126], [-4.11, 5.669, 9.327], [0.319, 3.533, 9.512], [-4.902, 3.072, 9.42], [1.528, 5.491, 11.249], [-0.448, 1.439, 11.387], [-3.596, 7.976, 11.222], [-5.94, 6.732, 11.397], [-3.069, 2.836, 11.428], [-1.393, 9.304, 11.368], [-5.64, 4.184, 11.582], [-0.878, 4.254, 11.523], [-3.982, 10.546, 11.467], [1.294, 8.028, 11.544], [-0.896, 6.791, 11.662], [-3.198, 5.47, 11.621], [-4.96, 8.748, 13.51], [-2.372, 7.372, 13.564], [-6.949, 4.816, 13.644], [-1.715, 2.182, 13.612], [-4.314, 3.495, 13.647], [0.268, 6.082, 13.638], [0.566, 3.5, 13.613], [-0.074, 8.698, 13.651], [-2.666, 9.995, 13.666], [2.558, 7.406, 13.678], [-4.672, 6.136, 13.688], [-2.037, 4.774, 13.771], [-3.664, 8.072, 15.82], [-5.633, 4.143, 15.85], [1.574, 5.448, 15.82], [-0.402, 1.539, 15.823], [-1.046, 6.761, 15.846], [-3.018, 2.816, 15.846], [-1.379, 9.362, 15.811], [-3.345, 5.458, 15.841], [-3.988, 10.669, 15.819], [-5.953, 6.772, 15.803], [1.24, 8.059, 15.815], [-0.719, 4.143, 15.83], [-4.642, 6.11, 18.008], [-2.689, 10.019, 18.02], [0.584, 3.487, 18.01], [2.544, 7.415, 18.009], [-2.027, 4.796, 18.016], [-0.071, 8.717, 18.023], [-2.355, 7.414, 18.018], [-4.322, 3.486, 18.017], [-4.969, 8.719, 18.007], [-6.934, 4.793, 18.006], [0.26, 6.106, 18.004], [-1.707, 2.181, 18.016], [-5.628, 4.131, 20.169], [-3.665, 8.072, 20.178], [-0.398, 1.517, 20.17], [1.563, 5.461, 20.154], [-3.021, 2.84, 20.182], [-1.045, 6.767, 20.182], [-3.338, 5.454, 20.206], [-1.383, 9.38, 20.234], [-5.957, 6.742, 20.192], [-3.982, 10.678, 20.234], [-0.727, 4.146, 20.198], [1.238, 8.067, 20.22]]}}], "notes_on_the_results": {"notes": ["in all of its cells the two crystals have mixed, so the interface isn't abrupt: the barrier there is that of the mixed layer found, and not of the contact's own crystal and face, and the interface energy includes the heat of that reaction, as far as this thin cell and short search let it go", "the search could add or remove atoms at the chemical potentials given, as if from a reservoir, and the interface energy includes what that gained; had the two crystals been their only source, with pure elements left over, the same cells would give 1.45 J/m², or less if those elements reacted in turn"]}, "run_times": ["structure search with the learned potential PET-MAD, 4 runs (117 to 163 atoms): 637 to 1,044 s each on 16 vCPUs (AMD EPYC, Intel Xeon).", "r²SCAN relaxation in our DFT code, 2 runs (159 to 163 atoms): 350 to 394 s each on 16 vCPUs (AMD EPYC).", "r²SCAN single point in our DFT code (159 atoms): 2,269 s on 16 vCPUs (Intel Xeon).", "r²SCAN single point in our DFT code (163 atoms): 173 s on 60 vCPUs (AMD EPYC)."]}